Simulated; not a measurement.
{"formula": "TlCuSe2", "space_group": "I-42d", "property": "relaxed structure and ground state", "method": {"name": "revPBE", "program": "dft", "in_general": "The crystal is relaxed with density functional theory in a plane-wave PAW code, using revPBE, a GGA functional, with spin. DFT starts from a learned potential's guess (PET-MAD or PET-OMat) where that lies near the starting structure, and from the starting structure too where the guess goes far. A few collinear magnetic orders are tried wherever a moment survives, and the relaxation keeps the starting symmetry unless such an order lowers it. All this is at 0 K, for perfectly ordered crystals, without zero-point energy, spin–orbit coupling, a Hubbard U or long-range dispersion forces."}, "structure": {"cell": {"a": 6.024, "c": 12.148}, "sites": [["Tl", "4a", 0, 0, 0], ["Cu", "4b", 0, 0, 0.5], ["Se", "8d", 0.2976, 0.25, 0.125]], "relaxed_in": "revPBE", "starting_structure": "a measured one from the Crystallography Open Database", "before_relaxation": {"space_group": "I-42d", "cell": {"a": 5.844, "c": 11.623}, "sites": [["Tl", "4a", 0, 0, 0], ["Cu", "4b", 0, 0, 0.5], ["Se", "8d", 0.27, 0.25, 0.125]]}}, "values": {"volume_Å3_per_atom": 27.56, "density_g_per_cm3": 6.42, "formation_energy_eV_per_atom": -0.208, "band_gap_eV": 0.0, "magnetic_order": "none"}, "measured": ["Measured at an unlisted temperature: a = 5.844 Å and c = 11.623 Å (Hahn et al., Zeitschrift für anorganische und allgemeine Chemie 271, 153, 1953; COD 1542209). The relaxed volume is 11.1% larger. In the measured cell, the relaxed fractional coordinates put every atom within 0.17 Å of its measured place."], "notes_on_the_results": {"notes": ["Relaxed TlCuSe₂: space group I-42d, 8 atoms in the primitive cell, 27.56 Å³ per atom, 6.42 g/cm³", "Neighbours: Tl has 4 Se at 2.79 Å [TlSe₄ tetrahedron, angles 107 to 114°]. Cu has 4 Se at 2.46 Å [CuSe₄ tetrahedron, angles 104 to 112°]. Se has 2 Cu at 2.46 Å (121° apart) and 2 Tl at 2.79 Å.", "DFT ends in this structure both from the starting structure and from a learned potential's guess.", "Formation energy: −0.208 eV per atom, from hcp Tl (space group P6_3/mmc), fcc Cu (space group Fm-3m) and trigonal Se (space group P3_121).", "Magnetism: no moments. No lower state came from starting with parallel spins.", "Band gap (revPBE): none, as the valence and conduction bands overlap, by at least 0.08 eV. The density of states at the Fermi level, averaged over about 0.1 eV, is 0.10 per eV per atom."]}, "run_times": {"this_calculation": ["revPBE single point, 6 runs (8 atoms): from 7 s (147 k-points, light settings) to 13 s (392 k-points) on 4 vCPUs (AMD EPYC), summing to 57 s.", "revPBE relaxation, 2 runs (8 atoms): 10 s (75 k-points, 5 steps) and 22 s (200 k-points, 6 steps) on 4 vCPUs (AMD EPYC).", "revPBE single point with band energies, 3 runs (8 atoms, 200 k-points): from 8 s (bands at 8 k-points) to 26 s (bands at 112 k-points) on 4 vCPUs (AMD EPYC), summing to 42 s.", "revPBE single point with band energies (8 atoms, 200 k-points, bands at 301 k-points): 13 s on 16 vCPUs (AMD EPYC).", "Together these used 12 vCPU-minutes."]}}